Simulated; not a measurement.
{"formula": "LaHfIr2Al", "space_group": "I-4m2", "property": "Bader charges", "method": {"name": "r²SCAN, with Bader's analysis of the density", "program": "our DFT code", "known_error": "In our tests on over 100 crystals, our DFT code's and VASP's mean charges of an element differed by 0.01 e in the median, and by about 0.3 e at most, in perchlorates, where our DFT code's match a calculation with all the electrons."}, "notes": ["A Bader charge is not an oxidation state: in a salt it's usually smaller, and in an alloy it also counts how the atoms share the space.", "Our own script averages the atoms' charges, and gives any maximum of the density on a bond between two like atoms of a non-metal or metalloid to those atoms.", "Electrons between the atoms, as in an electride, count as an atom's unless the density has a maximum there.", "The values leave out spin–orbit coupling."], "structure": {"cell": {"a": 4.192, "c": 11.733}, "sites": [["La", "2a", 0, 0, 0], ["Hf", "2c", 0, 0.5, 0.25], ["Ir", "4e", 0, 0, 0.3855], ["Al", "2d", 0, 0.5, 0.75]], "relaxed_in": "r²SCAN", "starting_structure": "a calculated one from the Alexandria database"}, "values": {"mean_charges_e": {"La": 1.57, "Hf": 1.55, "Ir": -2.43, "Al": 1.73}, "mean_basin_volumes_Å3": {"La": 21.2, "Hf": 14.3, "Ir": 29.8, "Al": 7.9}}, "ground_state": {"method": "r²SCAN", "program": "our DFT code", "energy_above_hull_meV_per_atom": 10, "magnetic_order": "none"}, "run_times": {"this_property": ["Our DFT code, r²SCAN single point with Bader charges (5 atoms, 864 k-points): 23 s on 4 vCPUs (AMD EPYC)."]}}